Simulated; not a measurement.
{"material": "amorphous SiO₂/largely crystalline HfO₂ with an oxide layer of 75% Mg and 25% Sr", "family": "dipole layers between amorphous silica and largely crystalline hafnia", "design": {"dopant": "Sr", "codopant": "Mg", "share": 75}, "added_cations_1e14_per_cm2": {"Mg": 5.44, "Sr": 1.81}, "method": "Learned potentials made this structure. NEP89 quenched the two films, and PET-MAD relaxed them, and then, with every mass set to 25 u, melted the middle of the stack at 5000 K, held it at 3200 K for 4.5 ps, cooled it to 1400 K in 9 ps and then to 100 K, and relaxed it. r²SCAN at 500 eV (PAW, Γ point, dipole correction) then relaxed it for up to 12 steps, towards 0.12 eV/Å. Atoms tagged 0 stayed where the potentials put them, and those tagged 2 moved as one body. The undoped stacks' and crystalline oxides' values were calculated beforehand in the DFT code, with the same PAW files. A threshold shift is the vacuum step of a blank, which is the same stack with a layer of HfO₂, less this stack's.", "check_against_measurements": "This method missed its check: for six elements, differences between mean shifts were 0.32 V off, where 0.25 was allowed and predicting no change gives 0.44. That supports a large change's direction, and not its size. The other quantities are unchecked. Measured with Sr alone, in other stacks: the most negative of five caps of unknown dose (Kirsch et al., Applied Physics Letters, 2008), whose shifts were 0.25 to 0.6 V in size (Sivasubramani et al., VLSI Symposium 2007).", "limits": "There is no silicon channel, gate metal or fixed charge, and the layer was put at the interface by hand. The potentials have no explicit long-range electrostatics. PET-MAD's energies favour large dipoles more than r²SCAN's do, so it probably exaggerates differences between layers. The slab's free faces can set its gap. The melt's height is fixed by an assumed volume for each oxide, which the added thickness mostly repeats.", "note": "This is one small glass. Its step scatters from glass to glass by 0.6 to 1.2 V, depending on the layer, so only the mean of many is a prediction. A state's shares are as the DFT code divides it among the atoms, and another division would give other shares.", "zero_of_the_shifts": "The blank only adds HfO₂ to HfO₂, which should shift nothing, yet its vacuum step lies 0.26 ± 0.05 V from that of the stack with no layer, for an unknown cause. So the zero of these shifts is unsure by about that much, and those from the blank were mostly more negative than the measured ones.", "threshold_shift_of_all_cells_V": {"mean": -0.595, "standard_error": 0.08, "cells": 128, "mean_from_the_stack_with_no_layer": -0.33}, "r2SCAN": {"vacuum_step_hafnia_less_silica_eV": -1.982, "slab_gap_eV": 3.58, "highest_filled_state_shares": {"Si": 0.04, "O": 0.94, "Hf": 0.0, "Mg": 0.0, "Sr": 0.01}, "lowest_empty_state_shares": {"Si": 0.0, "O": 0.41, "Hf": 0.59, "Mg": 0.0, "Sr": 0.0}, "threshold_shift_V": 0.199, "largest_force_left_eV_per_angstrom": 0.1, "dopants": {"Mg": {"effective_coordination_number": 4.13, "oxygen_bond_angstrom": 2.018, "share_of_its_oxygens_on_Si": 0.63, "share_of_its_oxygens_on_Hf": 0.58}, "Sr": {"effective_coordination_number": 5.46, "oxygen_bond_angstrom": 2.556, "share_of_its_oxygens_on_Si": 0.75, "share_of_its_oxygens_on_Hf": 0.5}}, "Si_O_Si_bridges": 40, "oxygens_on_one_Si": 16, "O_O_bonds": 0}, "structure_from_the_learned_potentials": {"cell_angstrom": [10.5, 10.5, 29.0], "elements": "Si Si Si O O Si O Si O O O O O Si O Si O Si O O O Si O O Si O O O O O Si Si Si O Si Si O Si O O O O Si O Si O O O O O Si Si O O O Si Si O O O Si O O Si O O O O O O O O O O Hf O Hf Hf Hf O O Hf O O O O O O Hf Hf O Hf Hf O O Hf Hf O O Hf Hf Hf O O O Hf O Hf O Hf Hf O O O O O Hf O O Hf O O O O O O O O O O Hf O O O O O Hf O O Hf O O O Hf Mg O Mg O O O O Mg O O Mg O Mg Mg Sr Sr", "tags": "0111111110000101010111011111001000110011111001111100000000010000100101112111222211211221122121221212212121112212111211221111212112112221212222211111111111111111", "positions_angstrom": [[6.223, 4.49, 6.836], [5.724, 4.567, 9.784], [6.943, 2.306, 11.692], [2.439, 5.079, 11.791], [0.085, 7.833, 11.173], [2.571, 5.357, 10.152], [9.804, 3.445, 10.416], [10.146, 7.485, 12.704], [4.553, 9.65, 12.673], [4.187, 0.811, 6.185], [7.568, 8.087, 6.287], [6.368, 3.982, 8.363], [7.666, 4.291, 6.088], [3.769, 8.416, 12.008], [9.73, 7.758, 7.768], [9.428, 3.014, 15.623], [4.166, 2.169, 8.379], [5.994, 6.26, 15.811], [9.373, 4.705, 8.022], [9.353, 1.494, 15.039], [9.951, 4.077, 14.481], [4.464, 0.734, 12.32], [4.89, 8.663, 6.64], [3.279, 1.436, 13.127], [5.647, 9.12, 15.592], [6.424, 5.965, 10.382], [6.842, 9.344, 14.521], [7.877, 3.532, 15.986], [3.679, 10.112, 8.478], [10.27, 10.38, 7.495], [7.266, 10.253, 9.818], [9.988, 9.17, 8.509], [6.169, 7.696, 7.096], [6.127, 0.39, 8.66], [6.119, 7.582, 10.247], [2.356, 6.026, 13.165], [9.416, 6.224, 5.738], [9.2, 7.764, 6.233], [7.578, 1.07, 10.769], [1.333, 4.734, 9.374], [1.34, 10.297, 15.913], [2.344, 6.949, 9.925], [1.452, 8.203, 10.389], [8.571, 9.499, 9.186], [10.389, 3.931, 9.035], [6.815, 8.982, 10.85], [5.88, 1.488, 12.691], [6.043, 3.366, 10.837], [4.095, 4.886, 9.719], [5.186, 4.915, 15.862], [9.216, 4.729, 6.392], [3.746, 9.859, 6.858], [6.428, 7.874, 8.719], [5.076, 3.48, 6.23], [2.205, 9.547, 6.318], [0.645, 10.102, 6.162], [0.906, 2.618, 6.493], [0.977, 9.071, 9.129], [0.717, 1.18, 5.69], [4.642, 7.738, 10.839], [3.995, 2.358, 6.759], [5.842, 6.102, 6.797], [2.51, 2.918, 6.367], [4.596, 0.791, 9.141], [4.348, 0.889, 10.709], [0.59, 2.769, 8.113], [10.373, 3.712, 5.816], [2.405, 9.048, 11.397], [10.183, 8.895, 5.467], [6.494, 9.404, 16.992], [0.911, 6.716, 13.366], [3.448, 7.23, 13.053], [9.757, 4.594, 21.711], [4.502, 10.215, 15.439], [8.213, 4.621, 17.724], [7.194, 6.291, 14.714], [1.008, 0.459, 22.004], [6.257, 8.368, 23.101], [2.753, 3.121, 23.103], [6.257, 9.842, 21.711], [9.954, 1.048, 17.91], [2.722, 4.89, 19.123], [6.256, 1.869, 21.518], [1.009, 0.693, 19.905], [6.029, 1.54, 17.828], [4.505, 1.825, 23.476], [1.007, 1.83, 23.476], [2.667, 9.929, 18.449], [6.281, 10.017, 18.917], [9.757, 3.123, 23.103], [2.758, 9.844, 21.717], [9.89, 6.963, 19.424], [6.254, 3.12, 23.102], [1.508, 3.148, 19.314], [1.007, 7.078, 23.477], [9.76, 8.372, 23.105], [2.897, 0.991, 15.479], [2.757, 1.872, 21.518], [8.834, 6.546, 12.695], [4.506, 0.458, 22.003], [4.504, 5.706, 21.996], [10.208, 2.283, 19.35], [6.26, 7.118, 21.514], [4.96, 8.426, 19.343], [8.003, 1.825, 23.474], [2.904, 1.46, 19.278], [6.261, 4.214, 18.274], [6.389, 2.525, 19.484], [8.008, 7.075, 23.47], [1.006, 5.711, 22.0], [6.218, 6.773, 19.349], [1.003, 4.272, 23.529], [8.391, 3.248, 19.227], [7.617, 8.37, 19.138], [4.503, 5.771, 19.924], [4.505, 4.266, 23.524], [0.591, 9.966, 17.809], [0.663, 8.468, 19.267], [9.763, 1.874, 21.519], [2.758, 8.37, 23.103], [4.69, 0.587, 19.916], [2.862, 4.391, 17.225], [4.206, 3.154, 19.278], [9.361, 6.307, 17.637], [8.005, 4.267, 23.525], [7.628, 0.7, 19.851], [9.759, 9.844, 21.716], [5.088, 7.598, 15.617], [8.012, 5.854, 19.855], [6.256, 4.592, 21.711], [2.885, 8.253, 19.484], [10.15, 3.583, 17.019], [4.508, 7.073, 23.47], [2.756, 7.121, 21.516], [9.767, 7.124, 21.517], [4.55, 2.462, 15.292], [8.006, 5.706, 21.998], [9.663, 9.061, 16.752], [2.754, 4.594, 21.714], [8.007, 0.456, 22.003], [4.509, 9.515, 23.528], [8.005, 9.516, 23.529], [1.009, 9.52, 23.533], [4.615, 3.376, 17.072], [8.276, 4.913, 13.685], [3.117, 1.744, 17.318], [8.106, 8.07, 17.187], [0.874, 5.705, 19.892], [2.702, 6.786, 18.337], [2.606, 5.02, 14.361], [9.673, 8.788, 13.576], [1.393, 4.217, 15.814], [1.764, 2.525, 14.871], [6.775, 6.498, 17.291], [3.372, 3.284, 13.949], [7.923, 3.07, 12.712], [10.028, 10.053, 15.085], [7.792, 7.926, 13.7], [10.409, 2.649, 12.513], [6.753, 1.369, 15.126]]}, "structure_after_r2SCAN": {"cell_angstrom": [10.5, 10.5, 29.0], "elements": "Si Si Si O O Si O Si O O O O O Si O Si O Si O O O Si O O Si O O O O O Si Si Si O Si Si O Si O O O O Si O Si O O O O O Si Si O O O Si Si O O O Si O O Si O O O O O O O O O O Hf O Hf Hf Hf O O Hf O O O O O O Hf Hf O Hf Hf O O Hf Hf O O Hf Hf Hf O O O Hf O Hf O Hf Hf O O O O O Hf O O Hf O O O O O O O O O O Hf O O O O O Hf O O Hf O O O Hf Mg O Mg O O O O Mg O O Mg O Mg Mg Sr Sr", "tags": "0111111110000101010111011111001000110011111001111100000000010000100101112111222211211221122121221212212121112212111211221111212112112221212222211111111111111111", "positions_angstrom": [[6.223, 4.49, 6.836], [5.713, 4.541, 9.774], [6.887, 2.256, 11.676], [2.431, 5.104, 11.701], [0.083, 7.677, 11.079], [2.576, 5.359, 10.073], [9.843, 3.426, 10.424], [10.101, 7.359, 12.605], [4.545, 9.576, 12.622], [4.187, 0.811, 6.185], [7.568, 8.087, 6.287], [6.368, 3.982, 8.363], [7.666, 4.291, 6.088], [3.741, 8.332, 12.004], [9.73, 7.758, 7.768], [9.282, 2.81, 15.564], [4.166, 2.169, 8.379], [5.865, 6.009, 15.66], [9.373, 4.705, 8.022], [9.23, 1.314, 14.924], [9.865, 3.915, 14.488], [4.432, 0.655, 12.29], [4.89, 8.663, 6.64], [3.199, 1.298, 13.066], [5.493, 8.866, 15.473], [6.427, 5.929, 10.366], [6.697, 9.104, 14.415], [7.729, 3.298, 15.913], [3.679, 10.112, 8.478], [10.27, 10.38, 7.495], [7.248, 10.223, 9.81], [9.988, 9.17, 8.509], [6.169, 7.696, 7.096], [6.127, 0.39, 8.66], [6.11, 7.546, 10.238], [2.31, 5.956, 13.114], [9.416, 6.224, 5.738], [9.2, 7.764, 6.233], [7.549, 1.029, 10.776], [1.319, 4.757, 9.315], [1.199, 10.098, 15.793], [2.387, 6.949, 9.792], [1.449, 8.133, 10.336], [8.571, 9.499, 9.186], [10.389, 3.931, 9.035], [6.795, 8.951, 10.842], [5.827, 1.435, 12.68], [5.988, 3.323, 10.825], [4.094, 4.864, 9.662], [5.055, 4.659, 15.699], [9.216, 4.729, 6.392], [3.746, 9.859, 6.858], [6.428, 7.874, 8.719], [5.076, 3.48, 6.23], [2.205, 9.547, 6.318], [0.645, 10.102, 6.162], [0.906, 2.618, 6.493], [0.977, 9.071, 9.129], [0.717, 1.18, 5.69], [4.636, 7.654, 10.85], [3.995, 2.358, 6.759], [5.842, 6.102, 6.797], [2.51, 2.918, 6.367], [4.596, 0.791, 9.141], [4.317, 0.871, 10.695], [0.59, 2.769, 8.113], [10.373, 3.712, 5.816], [2.364, 8.949, 11.403], [10.183, 8.895, 5.467], [6.345, 9.136, 16.875], [0.865, 6.646, 13.326], [3.413, 7.162, 13.066], [9.571, 4.308, 21.566], [4.338, 9.954, 15.349], [8.047, 4.37, 17.655], [7.068, 6.089, 14.567], [0.822, 0.172, 21.859], [6.071, 8.081, 22.956], [2.567, 2.834, 22.958], [6.071, 9.555, 21.566], [9.776, 0.762, 17.758], [2.526, 4.618, 18.994], [6.071, 1.582, 21.373], [0.825, 0.419, 19.753], [5.894, 1.267, 17.703], [4.319, 1.538, 23.331], [0.821, 1.543, 23.331], [2.503, 9.655, 18.32], [6.116, 9.73, 18.792], [9.571, 2.836, 22.958], [2.572, 9.558, 21.572], [9.707, 6.729, 19.287], [6.068, 2.833, 22.958], [1.339, 2.868, 19.17], [0.821, 6.791, 23.332], [9.574, 8.085, 22.96], [2.756, 0.778, 15.338], [2.571, 1.585, 21.372], [8.807, 6.397, 12.594], [4.321, 0.171, 21.858], [4.319, 5.419, 21.851], [10.03, 2.009, 19.179], [6.074, 6.831, 21.369], [4.794, 8.142, 19.195], [7.817, 1.538, 23.329], [2.732, 1.187, 19.128], [6.083, 3.96, 18.169], [6.207, 2.243, 19.36], [7.822, 6.788, 23.325], [0.82, 5.424, 21.855], [6.035, 6.488, 19.199], [0.817, 3.985, 23.384], [8.203, 2.958, 19.13], [7.462, 8.074, 19.011], [4.311, 5.509, 19.783], [4.319, 3.979, 23.379], [0.437, 9.694, 17.668], [0.496, 8.204, 19.146], [9.577, 1.587, 21.374], [2.572, 8.083, 22.958], [4.523, 0.314, 19.773], [2.706, 4.15, 17.099], [4.034, 2.887, 19.151], [9.204, 6.052, 17.511], [7.819, 3.98, 23.38], [7.455, 0.409, 19.73], [9.573, 9.557, 21.571], [4.944, 7.341, 15.511], [7.835, 5.563, 19.708], [6.07, 4.305, 21.566], [2.717, 7.977, 19.352], [9.978, 3.319, 16.999], [4.322, 6.786, 23.324], [2.57, 6.834, 21.371], [9.582, 6.837, 21.372], [4.45, 2.21, 15.216], [7.82, 5.42, 21.853], [9.52, 8.792, 16.607], [2.568, 4.307, 21.569], [7.821, 0.169, 21.858], [4.323, 9.228, 23.383], [7.82, 9.229, 23.384], [0.823, 9.233, 23.388], [4.461, 3.151, 16.962], [8.243, 4.775, 13.574], [2.983, 1.493, 17.19], [7.959, 7.799, 17.043], [0.674, 5.434, 19.756], [2.486, 6.526, 18.206], [2.506, 4.876, 14.259], [9.569, 8.664, 13.432], [1.234, 4.053, 15.662], [1.661, 2.358, 14.762], [6.63, 6.217, 17.152], [3.318, 3.146, 13.905], [7.894, 3.009, 12.66], [9.895, 9.872, 14.966], [7.706, 7.748, 13.564], [10.359, 2.472, 12.494], [6.636, 1.105, 15.137]]}, "run_times": ["melt and quench of 2 cells with the learned potential PET-MAD, 64 runs (160 atoms): 2,382 to 5,599 s each on 4 vCPUs (AMD EPYC, Intel Xeon).", "r²SCAN relaxation, 128 runs (160 atoms): 110 to 929 s each on 16 vCPUs (AMD EPYC, Intel Xeon).", "HSE06 single point, 4 runs (160 atoms): 426 to 671 s each on 16 vCPUs (AMD EPYC)."]}